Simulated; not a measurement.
{"series": "on bare RuO₂(110): TiL₄ dissociates at its bond to L", "what_changes": "the ligand L", "about": "These values are gathered from the members' own records, and the series may have further members that aren't given here. A pair of members is compared in the methods that have both. The methods disagree on it if two put it in opposite orders, each by more than any stated margin, and it's otherwise too close to tell if one is within that margin. Signs are counted likewise. A percentage is null where the mean size is within the margin. Agreement between methods doesn't show that they're right.", "quantities": [{"quantity": "the adsorption energy, in eV", "methods_and_checks": ["Plane-wave PAW DFT on slabs in the DFT code, with no zero-point terms. A learned potential proposed the structures, r²SCAN+rVV10 converged them, and any other method is a single point on those. This sort of step missed our check against measurements. Against 10 barriers from the gas to the dissociation of H₂, CH₄ and NH₃ on elemental metals, derived from experiments, r²SCAN+rVV10 was off by 0.34 eV on average (55% of their mean size), and too low in 9. Of 24 differences over 0.3 eV between those cases, r²SCAN+rVV10 had the right sign in 24, and was off by 0.26 eV (35%) on average. Most of the references are for a rigid face, where ours relaxes. That of H₂ on Ru is on the way in from the gas, where ours is a later saddle. No precursor was checked. The methods' agreement is therefore also counted without them."], "members": [{"member": "Cl", "note": "Its own record lists a doubt.", "r²SCAN+rVV10": -1.36, "rev-vdW-DF2": -1.26, "RPBE": 0.08}, {"member": "NMe₂", "note": "Its own record lists a doubt.", "r²SCAN+rVV10": -2.69, "rev-vdW-DF2": -2.27, "RPBE": 1.08}], "agreement": {"margin": 0.03, "rev-vdW-DF2 against r²SCAN+rVV10": {"on_each_member's_sign": {"agree": 2, "disagree": 0}, "on_each_pair's_order": {"agree": 1, "disagree": 0}, "mean_difference": 0.26, "mean_absolute_difference_as_percent_of_the_mean_size": 12.8, "mean_absolute_difference_in_changes_between_members_as_percent_of_their_mean_size": 24.1}, "RPBE against r²SCAN+rVV10": {"on_each_member's_sign": {"agree": 0, "disagree": 2}, "on_each_pair's_order": {"agree": 0, "disagree": 1}, "mean_difference": 2.6, "mean_absolute_difference_as_percent_of_the_mean_size": 128.6, "mean_absolute_difference_in_changes_between_members_as_percent_of_their_mean_size": 175.2}}}, {"quantity": "the reaction energy, in eV", "methods_and_checks": ["Plane-wave PAW DFT on slabs in the DFT code, with no zero-point terms. A learned potential proposed the structures, r²SCAN+rVV10 converged them, and any other method is a single point on those. This sort of step missed our check against measurements. Against 10 barriers from the gas to the dissociation of H₂, CH₄ and NH₃ on elemental metals, derived from experiments, r²SCAN+rVV10 was off by 0.34 eV on average (55% of their mean size), and too low in 9. Of 24 differences over 0.3 eV between those cases, r²SCAN+rVV10 had the right sign in 24, and was off by 0.26 eV (35%) on average. Most of the references are for a rigid face, where ours relaxes. That of H₂ on Ru is on the way in from the gas, where ours is a later saddle. No precursor was checked. The methods' agreement is therefore also counted without them."], "members": [{"member": "Cl", "note": "Its own record lists a doubt.", "r²SCAN+rVV10": -4.05, "rev-vdW-DF2": -3.75, "RPBE": -1.64}, {"member": "NMe₂", "note": "Its own record lists a doubt.", "r²SCAN+rVV10": -5.73, "rev-vdW-DF2": -5.17, "RPBE": -1.06}], "agreement": {"margin": 0.03, "rev-vdW-DF2 against r²SCAN+rVV10": {"on_each_member's_sign": {"agree": 2, "disagree": 0}, "on_each_pair's_order": {"agree": 1, "disagree": 0}, "mean_difference": 0.43, "mean_absolute_difference_as_percent_of_the_mean_size": 8.8, "mean_absolute_difference_in_changes_between_members_as_percent_of_their_mean_size": 15.5}, "RPBE against r²SCAN+rVV10": {"on_each_member's_sign": {"agree": 2, "disagree": 0}, "on_each_pair's_order": {"agree": 0, "disagree": 1}, "mean_difference": 3.54, "mean_absolute_difference_as_percent_of_the_mean_size": 72.4, "mean_absolute_difference_in_changes_between_members_as_percent_of_their_mean_size": 134.5}}}]}